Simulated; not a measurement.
{"formula": "Ca3Ni8Cu", "space_group": "R3m", "property": "plasma frequency and Fermi velocity", "method": {"name": "r²SCAN", "program": "The DFT code and BoltzTraP2 26.3.1", "known_error": "In our tests on 28 metals, its plasma frequencies missed the measured ones by 13% in the median and were mostly too high, most of all in the magnets Fe and FeSn, at 1.7 and 2.6 times the measured."}, "notes": ["BoltzTraP2 interpolated the bands from 396 irreducible k-points. The sums over the Fermi surface are at 300 K, without spin–orbit coupling. The plasma frequency is Drude's, unscreened. All electrons are taken to have one mean free path λ, which isn't calculated. Correlations that make electrons heavier are left out.", "These are the figures of the magnetic order that is given, and can change much with that order."], "caution": "The crystal's structure or ground state is in some doubt; see the notes after the results.", "values": {"plasma_frequency_eV": 2.68, "rms_fermi_velocity_1e5_m_per_s": 2.37, "resistivity_times_mean_free_path_1e-16_ohm_m2": 19.2, "lowest_plasma_frequency_eV": 2.31, "highest_plasma_frequency_eV": 2.84, "resistivity_times_mean_free_path_along_best_axis_1e-16_ohm_m2": 17.2, "resistivity_times_mean_free_path_along_worst_axis_1e-16_ohm_m2": 24.8, "spin_polarisation_of_current_percent": -10}, "structure": {"cell": {"a": 4.925, "c": 24.146}, "sites": [["Ca", "3a", 0, 0, 0], ["Ca", "3a", 0, 0, 0.1285], ["Ca", "3a", 0, 0, 0.5113], ["Ni", "3a", 0, 0, 0.316], ["Ni", "3a", 0, 0, 0.8167], ["Ni", "9b", 0.1661, 0.8339, 0.9025], ["Ni", "9b", 0.1692, 0.8308, 0.3969], ["Cu", "3a", 0, 0, 0.6337]], "relaxed_in": "r²SCAN", "starting_structure": "a calculated one from the Alexandria database"}, "ground_state": {"method": "r²SCAN", "program": "dft", "energy_above_hull_meV_per_atom": 67, "magnetic_order": "ferromagnetic", "kind_of_order_is_decided_in_this_method": false}, "notes_on_the_results": {"notes": ["The plasma frequency is 2.84 eV in the ab plane and 2.31 along c, with a root mean square of 2.68.", "The resistivity times λ is 17.2 × 10⁻¹⁶ Ω m² in the ab plane and 24.8 along c, with a harmonic mean of 19.2.", "The mean plasma frequency is 1.80 eV for the majority spin and 1.98 eV for the minority spin, which add in squares. In these sums the two spins have 0.18 and 0.51 states per eV and atom, with root-mean-square velocities of 3.13 and 2.04 × 10⁵ m/s. With one relaxation time, the current's spin polarisation is 10%, in favour of the minority spin.", "The remaining notes are on the crystal's structure and ground state.", "Another structure of this formula, one from OQMD in space group R-3m, lies 65 meV per atom below the crystal.", "The magnetic order is undecided, since the lowest states are too close to rank with confidence. DFT often gives a metal weak moments that the real one lacks, so this one's may not be real."]}, "run_times": {"this_property": ["r²SCAN single point with band energies, 5 runs (12 atoms, 512 k-points, spin-polarised): from 55 s (bands at 132 k-points) to 2.9 min (bands at 320 k-points) on 16 vCPUs (Intel Xeon), summing to 9.6 min.", "BoltzTraP2, band interpolation and Boltzmann transport, 3 runs (12 atoms): from 5 s (19 bands, 58 irreducible k-points) to 7 s (20 bands, 396 irreducible k-points) on 4 vCPUs (Intel Xeon), summing to 18 s.", "Together these used 2.6 vCPU-hours."]}}